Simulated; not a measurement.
{"formula": "NiAuBi3", "space_group": "P2_1/m", "property": "plasma frequency and Fermi velocity", "method": {"name": "r²SCAN+rVV10", "program": "The DFT code and BoltzTraP2 26.3.1", "known_error": "In our tests on 28 metals, its plasma frequencies missed the measured ones by 13% in the median and were mostly too high, most of all in the magnets Fe and FeSn, at 1.7 and 2.6 times the measured."}, "notes": ["BoltzTraP2 interpolated the bands from 621 irreducible k-points. The sums over the Fermi surface are at 300 K, without spin–orbit coupling. The plasma frequency is Drude's, unscreened. All electrons are taken to have one mean free path λ, which isn't calculated. Correlations that make electrons heavier are left out."], "values": {"plasma_frequency_eV": 4.35, "rms_fermi_velocity_1e5_m_per_s": 6.5, "resistivity_times_mean_free_path_1e-16_ohm_m2": 17.7, "lowest_plasma_frequency_eV": 3.81, "highest_plasma_frequency_eV": 5.08, "resistivity_times_mean_free_path_along_best_axis_1e-16_ohm_m2": 12.9, "resistivity_times_mean_free_path_along_worst_axis_1e-16_ohm_m2": 22.8}, "structure": {"cell": {"a": 7.746, "b": 4.021, "c": 7.911, "beta": 98.03}, "sites": [["Ni", "2e", 0.073, 0.25, 0.0843], ["Au", "2e", 0.3936, 0.25, 0.7132], ["Bi", "2e", 0.0184, 0.25, 0.715], ["Bi", "2e", 0.3481, 0.25, 0.3381], ["Bi", "2e", 0.7194, 0.25, 0.0208]], "relaxed_in": "r²SCAN+rVV10", "starting_structure": "a calculated one from the Alexandria database"}, "ground_state": {"method": "r²SCAN+rVV10", "program": "dft", "energy_above_hull_meV_per_atom": 14, "magnetic_order": "none"}, "notes_on_the_results": {"notes": ["The plasma frequency is 5.08 eV along b, 4.07 at 18° from [101] and 3.81 at 19° from [10−1], with a root mean square of 4.35. On their own k-mesh, these sums have 0.42 states per eV and atom at the Fermi level.", "The resistivity times λ is 12.9 × 10⁻¹⁶ Ω m² along b, 20.8 along c and 22.8 normal to the bc plane, with a harmonic mean of 17.7."]}, "run_times": {"this_property": ["r²SCAN+rVV10 single point with band energies, 5 runs (10 atoms, 180 k-points): from 14 s (bands at 88 k-points) to 24 s (bands at 320 k-points) on 16 vCPUs (AMD EPYC), summing to 95 s.", "BoltzTraP2, band interpolation and Boltzmann transport, 3 runs (10 atoms, 8 bands): from 5 s (88 irreducible k-points) to 7 s (621 irreducible k-points) on 4 vCPUs (AMD EPYC), summing to 17 s.", "Together these used 26 vCPU-minutes."]}}